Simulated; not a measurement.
{"formula": "TaFeNi14", "space_group": "P4/mmm", "property": "magnetic ground state among collinear orders", "method": {"name": "r²SCAN", "program": "dft", "known_error": "On metals of V to Ni other than oxides and halides in our tests, it told rightly whether a magnet has a net moment or is an antiferromagnet in 82 of 96, made strong magnets' net moments 14% too large on average, and gave moments to 13 of 22 that have no magnetic order. Its competing phases and elements may have used any of our builds. Put on one zero, their energies agreed within 0.13 meV per atom in nine of ten, but about one magnetic run in fifty ended in another state."}, "notes": ["The moments are spins alone, and a site's is that within a sphere whose radius is about 0.4 of its atom's shortest bond.", "A label such as Ni1 counts that element's sites, in the structure's order.", "The values with spin–orbit coupling rest on a further run, with no atom moved and the spins started along c. All the others leave it out.", "Moments that are too large can reverse the polarisation's sign, as they do in iron.", "r²SCAN puts the magnetic metals Cr, Fe and Co too low in energy beside many of their compounds, so one that has been made can seem unstable, most of all where that element is among its competing phases.", "In our tests r²SCAN made most magnetic metals' net moments too large, a few by over half. A weak moment can be several times too large, and even a large one may not be real."], "caution": "Some of these results are doubtful; see the notes after them.", "structure": {"cell": {"a": 5.008, "c": 7.028}, "sites": [["Ta", "1a", 0, 0, 0], ["Fe", "1c", 0.5, 0.5, 0], ["Ni", "1b", 0, 0, 0.5], ["Ni", "1d", 0.5, 0.5, 0.5], ["Ni", "2e", 0, 0.5, 0.5], ["Ni", "2f", 0, 0.5, 0], ["Ni", "8r", 0.2531, 0.2531, 0.2556]], "relaxed_in": "r²SCAN", "starting_structure": "a calculated one from the Alexandria database"}, "values": {"magnetic_order": "ferromagnetic", "kind_of_order_is_decided_in_this_method": true, "net_moment_μB_per_formula_unit": 10.86, "magnetisation_T": 0.72, "site_moments_μB": {"Ta": -0.12, "Fe": 3.28, "Ni1": 0.91, "Ni2": 0.76, "Ni3": 0.77, "Ni4": 0.39, "Ni5": 0.58}, "spin_polarisation_at_fermi_level_percent": -73, "with_spin_orbit": {"sizes_of_spin_moments_μB": {"Fe": 3.28, "Ni": {"from": 0.39, "to": 0.88}}, "net_spin_moment_μB_per_formula_unit": 10.65}, "without_it_on_the_same_k_points": {"sizes_of_spin_moments_μB": {"Fe": 3.28, "Ni": {"from": 0.4, "to": 0.88}}, "net_spin_moment_μB_per_formula_unit": 10.68}, "list_of_orders": [{"order": "parallel spins", "energy_meV_per_magnetic_atom": 0}, {"order": "spins opposed in none of the Fe–Fe pairs at 5.01 Å and all at 7.03 Å", "energy_meV_per_magnetic_atom": 21}, {"order": "spins opposed in none of the Fe–Fe pairs at 5.01 Å and half at 7.03 Å", "energy_meV_per_magnetic_atom": 21}, {"order": "spins opposed in half of the Fe–Fe pairs at 5.01 Å and none at 7.03 Å", "energy_meV_per_magnetic_atom": 30}, {"order": "spins opposed in all of the Fe–Fe pairs at 5.01 Å and none at 7.03 Å", "energy_meV_per_magnetic_atom": 53}]}, "ground_state": {"method": "r²SCAN", "program": "dft", "energy_above_hull_meV_per_atom": 48}, "notes_on_the_results": {"notes": ["By their coarse meshes of k-points, the list's energies can be several meV off.", "The polarisation is averaged over about 0.1 eV, and is negative since it favours the minority spin.", "This is the lowest state found from nine collinear starts. The list's distances and energies, per magnetic atom, are from rougher runs with fewer k-points, on the structure relaxed from parallel spins. With the two compared states relaxed and with the full k-points, the best other state lies 20 meV per magnetic atom higher. The list leaves out further states, from +39 up. The atoms that count as magnetic here are all of the Fe and 6/7 of the Ni."]}}